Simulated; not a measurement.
{"formula": "KAgNi2F6", "space_group": "P4/mmm", "property": "altermagnetism and spin splitting", "method": {"name": "r²SCAN+U (U = 2.4 eV on Ni)", "program": "dft", "known_error": "Its classing of a given order agreed with a second analysis for all 137 antiferromagnets in our tests, so it is as sure as the calculated order and structure."}, "notes": ["The remaining notes are on the crystal's structure and ground state.", "In our tests on five chlorides and bromides, the gap in r²SCAN with a U was up to 1.5 eV too narrow. We have tested no fluoride, whose gap may be several eV too narrow.", "r²SCAN+U can choose the wrong magnetic order, or give one to a crystal that really has none."], "structure": {"cell": {"a": 3.978, "c": 7.951}, "sites": [["K", "1a", 0, 0, 0], ["Ag", "1b", 0, 0, 0.5], ["Ni", "2h", 0.5, 0.5, 0.2525], ["F", "1c", 0.5, 0.5, 0], ["F", "1d", 0.5, 0.5, 0.5], ["F", "4i", 0, 0.5, 0.2549]], "relaxed_in": "r²SCAN+U (U = 2.4 eV on Ni)", "starting_structure": "a calculated one, made by putting other elements into a structure from the Materials Project or the Crystallography Open Database and relaxing it with the learned potential PET-OMat"}, "values": {"is_altermagnet": false, "largest_spin_moment_within_a_sphere_μB": 1.72}, "ground_state": {"method": "r²SCAN+U", "program": "dft", "energy_above_hull_meV_per_atom": 14, "magnetic_order": "antiferromagnetic"}, "notes_on_the_results": {"notes": ["In the calculated order, spins are opposed in all of the Ni–Ni pairs at 3.94 Å and in all at 3.98 Å. The real crystal's pattern can be another.", "It isn't an altermagnet, since a translation takes one spin's atoms to the other's, which makes the two spins' bands the same at every k-point. None of the orders that were searched is one."]}}